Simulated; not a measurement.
{"series": "Ions by the loss of F from WF2X, in the gas", "what_changes": "the ligand X", "about": "These values are gathered from the members' own records, and the series may have further members that aren't given here. A pair of members is compared in the methods that have both. The methods disagree on it if two put it in opposite orders, each by more than any stated margin, and it's otherwise too close to tell if one is within that margin. Signs are counted likewise. A percentage is null where the mean size is within the margin. Agreement between methods doesn't show that they're right.", "quantities": [{"quantity": "the threshold at 0 K of dissociative attachment, with the electron on what is lost, in eV", "methods_and_checks": ["A threshold is the least energy that an electron has to bring for the parts at rest, with no barrier or resonance calculated, and a negative one means that the step gives out energy. Single points in PySCF, in a triple-zeta basis with diffuse functions (quadruple zeta for CCSD(T)), on ωB97X-D3(BJ) structures, with a shared spin–orbit shift and, unless the value is vertical, zero-point energy. A member may never have been made. Each ion has the lowest form that any start reached. Other isomers weren't searched for, and may lie lower. Thresholds of attachment aren't checked against measurements."], "members": [{"member": "e⁻ + WHF2 → WHF + F⁻ (X = H)", "note": "The doublet of WHF2 lies too close to its quartet to be sure of its spin.", "ωB97M-V": 2.55, "PBE0-D3(BJ)": 2.53, "r²SCAN-D4": 2.62, "B2GP-PLYP-D3(BJ)": 2.55, "CCSD(T)": 2.5}, {"member": "e⁻ + WF3 → WF2 + F⁻ (X = F)", "note": "The methods disagree on the spin of WF2: the singlet is lower in r²SCAN-D4, by up to 0.13 eV. The relaxed WF2 is taken as the triplet in every method. The methods disagree on the spin of WF2: the quintet is lower in r²SCAN-D4, by up to 0.09 eV. The relaxed WF2 is taken as the triplet in every method. Its own record has more doubts.", "ωB97M-V": 1.77, "PBE0-D3(BJ)": 2.2, "r²SCAN-D4": 2.46, "B2GP-PLYP-D3(BJ)": 1.86, "CCSD(T)": 1.87}, {"member": "e⁻ + WF2Cl → WFCl + F⁻ (X = Cl)", "note": "The methods disagree on the spin of WFCl: the quintet is lower in PBE0-D3(BJ) and r²SCAN-D4, by up to 0.44 eV. The relaxed WFCl is taken as the triplet in every method. The methods disagree on the spin of WFCl: the singlet is lower in r²SCAN-D4, by up to 0.13 eV. The relaxed WFCl is taken as the triplet in every method.", "ωB97M-V": 2.03, "PBE0-D3(BJ)": 2.45, "r²SCAN-D4": 2.71, "B2GP-PLYP-D3(BJ)": 2.11, "CCSD(T)": 2.12}, {"member": "e⁻ + WF2(NH2) → WF(NH2) + F⁻ (X = NH2, amido)", "note": "The methods disagree on the spin of WF2(NH2): the quartet is lower in PBE0-D3(BJ) and r²SCAN-D4, by up to 0.15 eV. The relaxed WF2(NH2) is taken as the doublet in every method. The methods disagree on the spin of WF(NH2): the quintet is lower in PBE0-D3(BJ) and r²SCAN-D4, by up to 0.37 eV. The relaxed WF(NH2) is taken as the triplet in every method. Its own record has more doubts.", "ωB97M-V": 2.36, "PBE0-D3(BJ)": 2.54, "r²SCAN-D4": 2.87, "B2GP-PLYP-D3(BJ)": 2.42, "CCSD(T)": 2.4}, {"member": "e⁻ + WF2(OH) → WF(OH) + F⁻ (X = OH, hydroxo)", "note": "The methods disagree on the spin of WF(OH): the singlet is lower in r²SCAN-D4, by up to 0.12 eV. The relaxed WF(OH) is taken as the triplet in every method. The doublet of WF2(OH) lies too close to its quartet to be sure of its spin.", "ωB97M-V": 1.84, "PBE0-D3(BJ)": 2.26, "r²SCAN-D4": 2.52, "B2GP-PLYP-D3(BJ)": 1.91, "CCSD(T)": 1.92}], "agreement": {"margin": 0.05, "all methods": {"on_each_member's_sign": {"agree": 5, "disagree": 0}, "on_each_pair's_order": {"agree": 7, "disagree": 2, "too_close_to_tell": 1}}, "PBE0-D3(BJ) against ωB97M-V": {"on_each_member's_sign": {"agree": 5, "disagree": 0}, "on_each_pair's_order": {"agree": 9, "disagree": 0, "too_close_to_tell": 1}, "mean_difference": 0.286, "mean_absolute_difference_as_percent_of_the_mean_size": 13.9, "mean_absolute_difference_in_changes_between_members_as_percent_of_their_mean_size": 54.8}, "r²SCAN-D4 against ωB97M-V": {"on_each_member's_sign": {"agree": 5, "disagree": 0}, "on_each_pair's_order": {"agree": 8, "disagree": 2}, "mean_difference": 0.526, "mean_absolute_difference_as_percent_of_the_mean_size": 24.9, "mean_absolute_difference_in_changes_between_members_as_percent_of_their_mean_size": 67.8}, "B2GP-PLYP-D3(BJ) against ωB97M-V": {"on_each_member's_sign": {"agree": 5, "disagree": 0}, "on_each_pair's_order": {"agree": 9, "disagree": 0, "too_close_to_tell": 1}, "mean_difference": 0.06, "mean_absolute_difference_as_percent_of_the_mean_size": 2.8, "mean_absolute_difference_in_changes_between_members_as_percent_of_their_mean_size": 9.6}, "CCSD(T) against ωB97M-V": {"on_each_member's_sign": {"agree": 5, "disagree": 0}, "on_each_pair's_order": {"agree": 9, "disagree": 0, "too_close_to_tell": 1}, "mean_difference": 0.052, "mean_absolute_difference_as_percent_of_the_mean_size": 3.4, "mean_absolute_difference_in_changes_between_members_as_percent_of_their_mean_size": 16.8}}}, {"quantity": "the threshold at 0 K of dissociative ionisation, in eV", "methods_and_checks": ["A threshold is the least energy that an electron has to bring for the parts at rest, with no barrier or resonance calculated, and a negative one means that the step gives out energy. Single points in PySCF, in a triple-zeta basis with diffuse functions (quadruple zeta for CCSD(T)), on ωB97X-D3(BJ) structures, with a shared spin–orbit shift and, unless the value is vertical, zero-point energy. A member may never have been made. Each ion has the lowest form that any start reached. Other isomers weren't searched for, and may lie lower. The check that follows covers only the members that are marked as within it. On 16 measured thresholds of dissociative ionisation (of halomethanes, three hydrides and three carbonyls), ωB97M-V is off by a mean of 0.25 eV (2.1%), which passes the limit of 3% that was set beforehand, as do its trends."], "members": [{"member": "e⁻ + WHF2 → WHF⁺ + F + 2 e⁻ (X = H)", "note": "The doublet of WHF2 lies too close to its quartet to be sure of its spin.", "ωB97M-V": 14.15, "PBE0-D3(BJ)": 14.1, "r²SCAN-D4": 14.23, "B2GP-PLYP-D3(BJ)": 14.15, "CCSD(T)": 14.14}, {"member": "e⁻ + WF3 → WF2⁺ + F + 2 e⁻ (X = F)", "note": "The doublet of WF3 lies too close to its quartet to be sure of its spin.", "ωB97M-V": 13.86, "PBE0-D3(BJ)": 13.78, "r²SCAN-D4": 13.87, "B2GP-PLYP-D3(BJ)": 13.79, "CCSD(T)": 13.75}, {"member": "e⁻ + WF2Cl → WFCl⁺ + F + 2 e⁻ (X = Cl)", "ωB97M-V": 13.84, "PBE0-D3(BJ)": 13.72, "r²SCAN-D4": 13.81, "B2GP-PLYP-D3(BJ)": 13.75, "CCSD(T)": 13.73}, {"member": "e⁻ + WF2(NH2) → WF(NH2)⁺ + F + 2 e⁻ (X = NH2, amido)", "note": "The methods disagree on the spin of WF2(NH2): the quartet is lower in PBE0-D3(BJ) and r²SCAN-D4, by up to 0.15 eV. The relaxed WF2(NH2) is taken as the doublet in every method.", "ωB97M-V": 13.31, "PBE0-D3(BJ)": 13.0, "r²SCAN-D4": 13.19, "B2GP-PLYP-D3(BJ)": 13.24, "CCSD(T)": 13.21}, {"member": "e⁻ + WF2(OH) → WF(OH)⁺ + F + 2 e⁻ (X = OH, hydroxo)", "note": "The doublet of WF2(OH) lies too close to its quartet to be sure of its spin.", "ωB97M-V": 13.04, "PBE0-D3(BJ)": 12.95, "r²SCAN-D4": 13.05, "B2GP-PLYP-D3(BJ)": 12.94, "CCSD(T)": 12.92}], "agreement": {"margin": 0.05, "all methods": {"on_each_member's_sign": {"agree": 5, "disagree": 0}, "on_each_pair's_order": {"agree": 8, "disagree": 0, "too_close_to_tell": 2}}, "PBE0-D3(BJ) against ωB97M-V": {"on_each_member's_sign": {"agree": 5, "disagree": 0}, "on_each_pair's_order": {"agree": 8, "disagree": 0, "too_close_to_tell": 2}, "mean_difference": -0.13, "mean_absolute_difference_as_percent_of_the_mean_size": 1.0, "mean_absolute_difference_in_changes_between_members_as_percent_of_their_mean_size": 20.2}, "r²SCAN-D4 against ωB97M-V": {"on_each_member's_sign": {"agree": 5, "disagree": 0}, "on_each_pair's_order": {"agree": 9, "disagree": 0, "too_close_to_tell": 1}, "mean_difference": -0.01, "mean_absolute_difference_as_percent_of_the_mean_size": 0.4, "mean_absolute_difference_in_changes_between_members_as_percent_of_their_mean_size": 15.9}, "B2GP-PLYP-D3(BJ) against ωB97M-V": {"on_each_member's_sign": {"agree": 5, "disagree": 0}, "on_each_pair's_order": {"agree": 9, "disagree": 0, "too_close_to_tell": 1}, "mean_difference": -0.066, "mean_absolute_difference_as_percent_of_the_mean_size": 0.5, "mean_absolute_difference_in_changes_between_members_as_percent_of_their_mean_size": 7.9}, "CCSD(T) against ωB97M-V": {"on_each_member's_sign": {"agree": 5, "disagree": 0}, "on_each_pair's_order": {"agree": 9, "disagree": 0, "too_close_to_tell": 1}, "mean_difference": -0.09, "mean_absolute_difference_as_percent_of_the_mean_size": 0.7, "mean_absolute_difference_in_changes_between_members_as_percent_of_their_mean_size": 8.3}}}, {"quantity": "the threshold at 0 K of dissociative attachment, with the electron on what remains, in eV", "methods_and_checks": ["A threshold is the least energy that an electron has to bring for the parts at rest, with no barrier or resonance calculated, and a negative one means that the step gives out energy. Single points in PySCF, in a triple-zeta basis with diffuse functions (quadruple zeta for CCSD(T)), on ωB97X-D3(BJ) structures, with a shared spin–orbit shift and, unless the value is vertical, zero-point energy. A member may never have been made. Each ion has the lowest form that any start reached. Other isomers weren't searched for, and may lie lower. Thresholds of attachment aren't checked against measurements."], "members": [{"member": "e⁻ + WHF2 → WHF⁻ + F (X = H)", "note": "The methods disagree on the spin of WHF⁻: the sextet is lower in PBE0-D3(BJ) and r²SCAN-D4, by up to 0.13 eV. The relaxed WHF⁻ is taken as the quartet in every method. The doublet of WHF2 lies too close to its quartet to be sure of its spin.", "ωB97M-V": 4.64, "PBE0-D3(BJ)": 4.75, "r²SCAN-D4": 4.97, "B2GP-PLYP-D3(BJ)": 4.78, "CCSD(T)": 4.59}, {"member": "e⁻ + WF3 → WF2⁻ + F (X = F)", "note": "The methods disagree on the spin of WF2⁻: the doublet is lower in r²SCAN-D4, by up to 0.04 eV. The relaxed WF2⁻ is taken as the quartet in every method. The doublet of WF3 lies too close to its quartet to be sure of its spin.", "ωB97M-V": 4.16, "PBE0-D3(BJ)": 4.36, "r²SCAN-D4": 4.67, "B2GP-PLYP-D3(BJ)": 4.26, "CCSD(T)": 4.14}, {"member": "e⁻ + WF2Cl → WFCl⁻ + F (X = Cl)", "note": "The methods disagree on the spin of WFCl⁻: the sextet is lower in r²SCAN-D4, by up to 0.02 eV. The relaxed WFCl⁻ is taken as the quartet in every method.", "ωB97M-V": 3.82, "PBE0-D3(BJ)": 4.04, "r²SCAN-D4": 4.35, "B2GP-PLYP-D3(BJ)": 3.92, "CCSD(T)": 3.81}, {"member": "e⁻ + WF2(NH2) → WF(NH2)⁻ + F (X = NH2, amido)", "note": "The methods disagree on the spin of WF2(NH2): the quartet is lower in PBE0-D3(BJ) and r²SCAN-D4, by up to 0.15 eV. The relaxed WF2(NH2) is taken as the doublet in every method.", "ωB97M-V": 4.9, "PBE0-D3(BJ)": 4.88, "r²SCAN-D4": 5.27, "B2GP-PLYP-D3(BJ)": 4.97, "CCSD(T)": 4.79}, {"member": "e⁻ + WF2(OH) → WF(OH)⁻ + F (X = OH, hydroxo)", "note": "The doublet of WF2(OH) lies too close to its quartet to be sure of its spin.", "ωB97M-V": 4.48, "PBE0-D3(BJ)": 4.67, "r²SCAN-D4": 4.97, "B2GP-PLYP-D3(BJ)": 4.57, "CCSD(T)": 4.43}], "agreement": {"margin": 0.05, "all methods": {"on_each_member's_sign": {"agree": 5, "disagree": 0}, "on_each_pair's_order": {"agree": 9, "disagree": 0, "too_close_to_tell": 1}}, "PBE0-D3(BJ) against ωB97M-V": {"on_each_member's_sign": {"agree": 5, "disagree": 0}, "on_each_pair's_order": {"agree": 10, "disagree": 0}, "mean_difference": 0.14, "mean_absolute_difference_as_percent_of_the_mean_size": 3.4, "mean_absolute_difference_in_changes_between_members_as_percent_of_their_mean_size": 21.6}, "r²SCAN-D4 against ωB97M-V": {"on_each_member's_sign": {"agree": 5, "disagree": 0}, "on_each_pair's_order": {"agree": 9, "disagree": 0, "too_close_to_tell": 1}, "mean_difference": 0.446, "mean_absolute_difference_as_percent_of_the_mean_size": 10.1, "mean_absolute_difference_in_changes_between_members_as_percent_of_their_mean_size": 20.5}, "B2GP-PLYP-D3(BJ) against ωB97M-V": {"on_each_member's_sign": {"agree": 5, "disagree": 0}, "on_each_pair's_order": {"agree": 10, "disagree": 0}, "mean_difference": 0.1, "mean_absolute_difference_as_percent_of_the_mean_size": 2.3, "mean_absolute_difference_in_changes_between_members_as_percent_of_their_mean_size": 5.7}, "CCSD(T) against ωB97M-V": {"on_each_member's_sign": {"agree": 5, "disagree": 0}, "on_each_pair's_order": {"agree": 10, "disagree": 0}, "mean_difference": -0.048, "mean_absolute_difference_as_percent_of_the_mean_size": 1.1, "mean_absolute_difference_in_changes_between_members_as_percent_of_their_mean_size": 8.7}}}]}